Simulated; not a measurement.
{"material": "amorphous SiO₂/largely crystalline HfO₂ with an oxide layer of 75% Zr and 25% Sr", "family": "dipole layers between amorphous silica and largely crystalline hafnia", "design": {"dopant": "Sr", "codopant": "Zr", "share": 75}, "added_cations_1e14_per_cm2": {"Sr": 1.81, "Zr": 5.44}, "method": "Learned potentials made this structure. NEP89 quenched the two films, and PET-MAD relaxed them, and then, with every mass set to 25 u, melted the middle of the stack at 5000 K, held it at 3200 K for 4.5 ps, cooled it to 1400 K in 9 ps and then to 100 K, and relaxed it. r²SCAN at 500 eV (PAW, Γ point, dipole correction) then relaxed it for up to 12 steps, towards 0.12 eV/Å. Atoms tagged 0 stayed where the potentials put them, and those tagged 2 moved as one body. The undoped stacks' and crystalline oxides' values were calculated beforehand in the DFT code, with the same PAW files. A threshold shift is the vacuum step of a blank, which is the same stack with a layer of HfO₂, less this stack's.", "check_against_measurements": "This method missed its check: for six elements, differences between mean shifts were 0.32 V off, where 0.25 was allowed and predicting no change gives 0.44. That supports a large change's direction, and not its size. The other quantities are unchecked. Measured with Sr alone, in other stacks: the most negative of five caps of unknown dose (Kirsch et al., Applied Physics Letters, 2008), whose shifts were 0.25 to 0.6 V in size (Sivasubramani et al., VLSI Symposium 2007). No measured shift was compared for Zr.", "limits": "There is no silicon channel, gate metal or fixed charge, and the layer was put at the interface by hand. The potentials have no explicit long-range electrostatics. PET-MAD's energies favour large dipoles more than r²SCAN's do, so it probably exaggerates differences between layers. The slab's free faces can set its gap. The melt's height is fixed by an assumed volume for each oxide, which the added thickness mostly repeats.", "note": "This is one small glass. Its step scatters from glass to glass by 0.6 to 1.2 V, depending on the layer, so only the mean of many is a prediction. A state's shares are as the DFT code divides it among the atoms, and another division would give other shares.", "zero_of_the_shifts": "The blank only adds HfO₂ to HfO₂, which should shift nothing, yet its vacuum step lies 0.26 ± 0.05 V from that of the stack with no layer, for an unknown cause. So the zero of these shifts is unsure by about that much, and those from the blank were mostly more negative than the measured ones.", "threshold_shift_of_all_cells_V": {"mean": -0.429, "standard_error": 0.064, "cells": 127, "mean_from_the_stack_with_no_layer": -0.161}, "r2SCAN": {"vacuum_step_hafnia_less_silica_eV": -2.204, "slab_gap_eV": 3.417, "highest_filled_state_shares": {"O": 0.95, "Si": 0.0, "Hf": 0.02, "Sr": 0.01, "Zr": 0.02}, "lowest_empty_state_shares": {"O": 0.39, "Si": 0.0, "Hf": 0.61, "Sr": 0.0, "Zr": 0.0}, "threshold_shift_V": 0.655, "largest_force_left_eV_per_angstrom": 0.098, "dopants": {"Sr": {"effective_coordination_number": 5.6, "oxygen_bond_angstrom": 2.585, "share_of_its_oxygens_on_Si": 0.33, "share_of_its_oxygens_on_Hf": 0.75}, "Zr": {"effective_coordination_number": 5.13, "oxygen_bond_angstrom": 2.072, "share_of_its_oxygens_on_Si": 0.26, "share_of_its_oxygens_on_Hf": 0.74}}, "Si_O_Si_bridges": 42, "oxygens_on_one_Si": 12, "O_O_bonds": 0}, "structure_from_the_learned_potentials": {"cell_angstrom": [10.5, 10.5, 29.0], "elements": "O O Si O O O O O O O Si O O O Si Si O O Si Si O O Si Si O O Si O Si Si O Si Si Si Si Si O Si Si O Si O Si O O O O O Si O O O O O O Si O O O O O O O Si O O Si O O O O O Hf O O Hf O O O O O Hf Hf Hf O Hf O O O O Hf O O O Hf O O Hf Hf O O O O O O O Hf O O O Hf Hf Hf O O O O O O O O Hf O O O Hf Hf Hf O Hf O Hf O O Hf O O O O Hf Hf Hf O O O O O O O O O Sr Zr O Zr Zr O O O Zr O Zr O Sr Zr O", "tags": "0101110100101101000010010111110001110000000001010000111101111101111110002112122122111122222122111122112112122111211221212211211212222112112212211111111111111111111111", "positions_angstrom": [[8.918, 8.432, 8.263], [1.431, 1.315, 13.532], [9.775, 1.052, 7.029], [7.89, 10.054, 9.99], [9.837, 8.424, 10.845], [5.569, 10.472, 10.924], [4.837, 8.443, 7.861], [8.234, 8.442, 12.884], [6.283, 1.078, 8.477], [0.777, 1.049, 6.442], [7.08, 7.424, 13.461], [5.702, 6.305, 5.432], [0.92, 0.525, 10.971], [5.057, 6.703, 9.887], [7.134, 6.383, 6.305], [2.0, 1.133, 12.057], [3.78, 4.45, 5.178], [2.109, 9.531, 5.317], [1.842, 8.138, 6.158], [5.511, 2.351, 7.831], [6.02, 8.266, 14.306], [2.535, 3.349, 7.131], [4.111, 5.93, 5.828], [7.895, 3.687, 10.328], [6.579, 3.515, 7.608], [0.008, 7.039, 13.217], [0.518, 1.517, 9.745], [3.198, 3.799, 14.334], [9.792, 8.31, 12.475], [8.559, 8.59, 9.824], [4.159, 5.885, 7.452], [8.142, 3.76, 7.33], [2.794, 3.078, 8.7], [8.478, 2.617, 13.038], [1.582, 3.725, 11.053], [2.058, 4.796, 13.885], [8.94, 2.442, 6.73], [2.239, 0.499, 6.015], [9.228, 8.556, 6.672], [8.087, 7.658, 5.903], [5.133, 6.892, 8.295], [8.111, 5.044, 6.305], [3.501, 2.99, 5.867], [4.367, 2.756, 8.9], [4.866, 2.257, 6.357], [0.215, 2.961, 10.492], [2.849, 6.98, 5.509], [7.572, 7.39, 10.232], [3.508, 9.333, 8.19], [3.264, 0.193, 7.296], [6.653, 6.576, 7.847], [2.259, 8.384, 7.727], [3.754, 8.34, 11.932], [1.417, 4.667, 12.328], [2.586, 2.532, 11.51], [4.118, 9.745, 11.196], [0.204, 7.961, 6.215], [2.299, 4.287, 9.687], [7.28, 2.163, 10.425], [6.218, 6.674, 12.286], [3.303, 0.205, 12.229], [8.93, 1.13, 12.61], [8.663, 4.085, 8.841], [6.74, 0.678, 9.996], [3.426, 9.708, 9.733], [0.711, 4.718, 14.898], [6.421, 6.378, 10.727], [1.898, 1.766, 8.956], [8.567, 3.744, 11.846], [9.102, 10.183, 6.42], [2.8, 1.732, 5.084], [9.939, 0.973, 8.649], [10.306, 8.116, 23.489], [5.1, 0.179, 20.16], [9.958, 2.467, 18.695], [6.806, 2.868, 23.491], [10.448, 5.103, 18.145], [1.559, 4.161, 23.863], [3.306, 1.392, 22.102], [1.821, 8.22, 19.339], [10.304, 9.367, 21.905], [3.306, 2.866, 23.489], [5.264, 1.392, 18.211], [0.01, 9.196, 19.796], [9.927, 7.456, 19.046], [9.767, 6.327, 15.108], [8.556, 1.722, 23.916], [3.306, 6.643, 22.104], [6.807, 6.642, 22.103], [8.554, 9.411, 23.863], [8.556, 5.53, 22.391], [8.552, 10.212, 20.176], [10.307, 6.645, 22.1], [1.555, 1.72, 23.914], [1.356, 1.474, 18.289], [7.035, 2.583, 13.87], [3.283, 0.689, 18.154], [10.467, 4.045, 19.833], [3.306, 8.117, 23.491], [5.055, 1.72, 23.915], [1.598, 0.083, 20.231], [7.172, 2.195, 19.232], [10.305, 1.394, 22.103], [1.743, 2.85, 19.8], [7.092, 7.588, 18.836], [5.056, 6.97, 23.915], [10.283, 3.266, 16.163], [6.805, 9.366, 21.907], [10.305, 4.118, 21.909], [4.122, 8.614, 17.803], [6.651, 9.255, 19.806], [8.565, 1.02, 18.289], [6.807, 8.115, 23.49], [0.879, 7.049, 16.317], [3.244, 5.69, 18.334], [5.052, 4.161, 23.864], [8.552, 4.162, 23.865], [8.543, 4.911, 20.145], [6.806, 1.393, 22.104], [4.745, 2.993, 19.321], [8.558, 6.97, 23.916], [5.056, 0.28, 22.39], [4.913, 8.124, 20.085], [1.658, 3.051, 17.121], [3.306, 4.117, 21.906], [3.24, 4.252, 19.78], [6.651, 4.022, 19.763], [1.554, 0.281, 22.388], [5.058, 5.333, 20.274], [5.056, 5.531, 22.391], [5.055, 9.411, 23.864], [8.554, 0.282, 22.39], [6.805, 4.116, 21.908], [5.258, 0.067, 15.807], [3.408, 9.468, 19.585], [1.554, 9.411, 23.862], [10.353, 10.434, 18.252], [1.497, 5.384, 20.288], [3.306, 9.365, 21.906], [10.306, 2.866, 23.491], [4.722, 8.639, 15.761], [1.555, 5.531, 22.391], [1.554, 6.97, 23.916], [5.551, 2.458, 16.59], [6.752, 4.828, 10.427], [8.304, 2.102, 16.65], [0.346, 9.4, 13.15], [2.62, 6.332, 13.878], [5.274, 6.775, 16.458], [0.408, 1.246, 16.047], [8.772, 7.406, 16.47], [6.232, 4.682, 15.488], [2.249, 8.124, 13.298], [6.667, 5.136, 18.107], [8.535, 6.27, 17.974], [1.336, 6.63, 18.116], [8.882, 4.819, 16.243], [9.577, 2.771, 14.278], [3.002, 8.994, 14.844], [10.084, 0.588, 14.23], [7.868, 6.229, 14.214], [6.934, 1.182, 15.383], [8.394, 10.431, 15.131], [3.093, 1.684, 15.299], [5.109, 6.762, 18.442], [6.797, 10.429, 18.082]]}, "structure_after_r2SCAN": {"cell_angstrom": [10.5, 10.5, 29.0], "elements": "O O Si O O O O O O O Si O O O Si Si O O Si Si O O Si Si O O Si O Si Si O Si Si Si Si Si O Si Si O Si O Si O O O O O Si O O O O O O Si O O O O O O O Si O O Si O O O O O Hf O O Hf O O O O O Hf Hf Hf O Hf O O O O Hf O O O Hf O O Hf Hf O O O O O O O Hf O O O Hf Hf Hf O O O O O O O O Hf O O O Hf Hf Hf O Hf O Hf O O Hf O O O O Hf Hf Hf O O O O O O O O O Sr Zr O Zr Zr O O O Zr O Zr O Sr Zr O", "tags": "0101110100101101000010010111110001110000000001010000111101111101111110002112122122111122222122111122112112122111211221212211211212222112112212211111111111111111111111", "positions_angstrom": [[8.918, 8.432, 8.263], [1.446, 1.417, 13.54], [9.775, 1.052, 7.029], [7.872, 10.093, 9.976], [9.865, 8.561, 10.789], [5.574, 10.572, 10.951], [4.837, 8.443, 7.861], [8.213, 8.654, 12.778], [6.283, 1.078, 8.477], [0.777, 1.049, 6.442], [7.061, 7.64, 13.36], [5.702, 6.305, 5.432], [0.905, 0.601, 10.996], [5.052, 6.734, 9.887], [7.134, 6.383, 6.305], [1.99, 1.239, 12.056], [3.78, 4.45, 5.178], [2.109, 9.531, 5.317], [1.842, 8.138, 6.158], [5.511, 2.351, 7.831], [6.0, 8.524, 14.15], [2.535, 3.349, 7.131], [4.111, 5.93, 5.828], [7.893, 3.745, 10.307], [6.579, 3.515, 7.608], [-0.022, 7.209, 13.112], [0.511, 1.551, 9.733], [3.145, 3.997, 14.202], [9.776, 8.502, 12.41], [8.555, 8.641, 9.804], [4.159, 5.885, 7.452], [8.142, 3.76, 7.33], [2.794, 3.078, 8.7], [8.517, 2.791, 13.001], [1.552, 3.815, 10.996], [2.008, 4.994, 13.763], [8.94, 2.442, 6.73], [2.239, 0.499, 6.015], [9.228, 8.556, 6.672], [8.087, 7.658, 5.903], [5.133, 6.892, 8.295], [8.111, 5.044, 6.305], [3.501, 2.99, 5.867], [4.367, 2.756, 8.9], [4.866, 2.257, 6.357], [0.208, 3.012, 10.438], [2.849, 6.98, 5.509], [7.598, 7.42, 10.228], [3.508, 9.333, 8.19], [3.264, 0.193, 7.296], [6.653, 6.576, 7.847], [2.259, 8.384, 7.727], [3.77, 8.446, 11.925], [1.351, 4.809, 12.229], [2.553, 2.644, 11.516], [4.126, 9.84, 11.181], [0.204, 7.961, 6.215], [2.294, 4.325, 9.634], [7.292, 2.217, 10.43], [6.212, 6.779, 12.262], [3.292, 0.309, 12.19], [8.931, 1.271, 12.638], [8.663, 4.085, 8.841], [6.746, 0.736, 10.0], [3.446, 9.761, 9.719], [0.685, 4.977, 14.804], [6.424, 6.426, 10.714], [1.906, 1.766, 8.966], [8.627, 3.868, 11.783], [9.102, 10.183, 6.42], [2.8, 1.732, 5.084], [9.939, 0.973, 8.649], [10.283, 8.468, 23.324], [5.084, 0.524, 20.017], [9.941, 2.782, 18.547], [6.783, 3.221, 23.326], [10.469, 5.394, 17.977], [1.536, 4.514, 23.698], [3.283, 1.745, 21.937], [1.813, 8.578, 19.141], [10.282, 9.72, 21.74], [3.283, 3.219, 23.324], [5.253, 1.745, 18.129], [-0.006, 9.511, 19.643], [9.942, 7.756, 18.905], [9.76, 6.6, 15.009], [8.533, 2.075, 23.751], [3.283, 6.996, 21.939], [6.784, 6.995, 21.938], [8.532, 9.764, 23.698], [8.534, 5.883, 22.226], [8.526, 10.545, 20.021], [10.284, 6.998, 21.935], [1.532, 2.073, 23.749], [1.332, 1.77, 18.14], [7.058, 2.814, 13.786], [3.276, 1.014, 18.022], [10.458, 4.37, 19.672], [3.283, 8.47, 23.326], [5.033, 2.073, 23.75], [1.571, 0.419, 20.076], [7.154, 2.529, 19.086], [10.283, 1.747, 21.938], [1.718, 3.196, 19.659], [7.083, 7.921, 18.701], [5.034, 7.323, 23.75], [10.283, 3.582, 16.1], [6.782, 9.719, 21.742], [10.282, 4.47, 21.744], [4.185, 8.968, 17.662], [6.632, 9.596, 19.639], [8.553, 1.335, 18.112], [6.784, 8.468, 23.325], [0.88, 7.357, 16.165], [3.23, 6.034, 18.186], [5.029, 4.514, 23.699], [8.53, 4.515, 23.7], [8.527, 5.258, 19.98], [6.783, 1.746, 21.938], [4.729, 3.352, 19.191], [8.536, 7.323, 23.751], [5.033, 0.633, 22.225], [4.9, 8.467, 19.949], [1.685, 3.371, 17.017], [3.283, 4.47, 21.74], [3.208, 4.593, 19.617], [6.63, 4.358, 19.612], [1.532, 0.634, 22.223], [5.036, 5.686, 20.117], [5.033, 5.884, 22.226], [5.032, 9.764, 23.699], [8.532, 0.634, 22.225], [6.783, 4.468, 21.742], [5.223, 0.34, 15.565], [3.398, 9.8, 19.42], [1.531, 9.764, 23.696], [10.316, 10.725, 18.117], [1.474, 5.735, 20.128], [3.283, 9.718, 21.741], [10.283, 3.219, 23.326], [4.717, 8.911, 15.609], [1.532, 5.884, 22.226], [1.532, 7.323, 23.75], [5.533, 2.721, 16.464], [6.74, 4.874, 10.424], [8.271, 2.448, 16.522], [0.283, 9.575, 13.161], [2.592, 6.515, 13.751], [5.251, 7.052, 16.324], [0.417, 1.543, 16.051], [8.767, 7.72, 16.354], [6.258, 4.948, 15.374], [2.217, 8.31, 13.224], [6.646, 5.458, 17.967], [8.517, 6.591, 17.85], [1.326, 6.954, 17.966], [8.864, 5.122, 16.162], [9.621, 2.976, 14.221], [2.966, 9.184, 14.766], [10.087, 0.777, 14.256], [7.865, 6.487, 14.151], [6.906, 1.425, 15.284], [8.406, 10.677, 15.216], [3.13, 1.944, 15.229], [5.107, 7.088, 18.302], [6.765, 10.773, 17.913]]}, "run_times": ["melt and quench of 2 cells with the learned potential PET-MAD, 64 runs (166 atoms): 2,000 to 5,212 s each on 4 vCPUs (AMD EPYC, Intel Xeon).", "r²SCAN relaxation, 128 runs (166 atoms): 101 to 847 s each on 16 vCPUs (AMD EPYC, Intel Xeon).", "HSE06 single point, 4 runs (166 atoms): 490 to 643 s each on 16 vCPUs (AMD EPYC)."]}